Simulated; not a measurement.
{"material": "bilayer Nb₂PtS₆", "family": "van der Waals bilayers", "design": {"layer": "Nb2PtS6"}, "joint": "bilayer Nb₂PtS₆", "method": "Two layers in vacuum, at 0 K, with their atoms and lattice relaxed in r²SCAN+rVV10 (PAW, 500 eV, and 700 eV for the lattice). They are also pressed up to 1.2 Å closer and relaxed again, and the lower minimum is kept. Stiffnesses are those between the layers' centres of mass, with each plane of atoms free to move as a whole, and that for shear is the mean of two directions. The parted layers keep the joint's lattice. Where a crystal has two unlike gaps that alternate, only one is calculated. Band gaps are found on a k-mesh, where any spin–orbit shift is r²SCAN's, and any shift to HSE06 is interpolated from a mesh that may be coarser. Energies and forces have no spin–orbit coupling or dipole correction. No other stacking, magnetic order or charge-density wave is sought.", "check_against_measurements": {"summary": "Against the shear modes of few-layer graphene, hBN and 18 stacks of chalcogenides, measured by Raman scattering or pump and probe, the mean shear stiffness was 38% off in a change between two of them, and it met the check's bar only without Bi₂Te₃ (Zhao et al., 2014), which had been set aside beforehand. It was too low in every case, and by 26 to 62% in the tellurides, among them MnBi₂Te₄ (Bartram et al., 2022), the only magnet or ternary, and one crystal's softer direction was threefold off (Froehlicher et al., 2017). Against breathing modes the normal stiffness was too low in 17 of 20 crystals, and most of its error is from Bi₂Te₃ and MnBi₂Te₄, whose measurements others contradict. The gap was 0.15 Å wider on average than 26 bulk crystals' (Crystallography Open Database), or 0.08 Å without the four whose outermost atoms are pnictogens. The work of separation missed its bar, and at 0.19 J/m² off in a change did no better than predicting none.", "properties": {"shear stiffness": {"bar": "met", "least_change_taken_as_resolved": "40%"}, "normal stiffness": {"bar": "missed, with an error in a change of 76% on all 20 crystals, against a bar of 28%, and 104% for predicting no change", "least_change_taken_as_resolved": "80%"}, "gap between the layers": {"bar": "missed, with an error in a change of 0.33 Å, against a bar of 0.15, and 0.64 for predicting no change", "least_change_taken_as_resolved": "0.35 Å"}}, "failed": {"work of separation": "an error in a change of 0.19 J/m², against a bar of 0.10 and 0.19 for predicting no change"}}, "start": "The layers began as they lie in a library's structure of the crystal, which a learned potential had relaxed. The library doesn't list that structure as measured. Their gap began at 2.48 Å. Once relaxed, they were pressed 1.2 Å closer and relaxed again, which led to the same energy, within 0.002 J/m².", "spins": "The calculation has no spin polarisation.", "k_mesh": [17, 6], "values": {"normal_stiffness_GPa_per_nm": 66.4, "breathing_mode_per_cm": 34.3, "breathing_mode_share_of_rigid_motion": 0.98, "shear_stiffness_GPa_per_nm": 26.2, "shear_modes_per_cm": [19.8, 22.7], "gap_between_outermost_nuclei_angstrom": 2.259, "nearest_atoms": "S–S", "nearest_distance_angstrom": 3.38, "work_of_separation_J_per_m2": 0.351, "rigid_pull_angstrom_and_J_per_m2": [[-0.358, 0.0631], [-0.178, 0.0131], [0.002, 0.0], [0.182, 0.0097], [0.362, 0.0323], [0.542, 0.061], [0.722, 0.0916], [0.902, 0.1216], [1.082, 0.1494]], "one_layer_as_it_lies_in_the_joint": {"method": "r²SCAN+rVV10 without spin–orbit coupling", "band_gap_eV": 0}, "bilayer": {"method": "r²SCAN+rVV10 without spin–orbit coupling", "band_gap_eV": 0}}, "structure_before_relaxing": {"lattice_angstrom": [[3.3081, 0.0, 0.0], [-1.654, 9.1633, 0.0], [0.0, 0.0, 25.92]], "symbols": ["Nb", "Nb", "Pt", "S", "S", "S", "S", "S", "S", "Nb", "Nb", "Pt", "S", "S", "S", "S", "S", "S"], "positions_angstrom": [[1.654, 5.392, 9.466], [0.0, 1.706, 10.338], [0.0, 8.131, 9.902], [0.0, 3.704, 8.629], [0.0, 6.18, 11.194], [0.0, 6.664, 8.082], [1.654, 3.394, 11.175], [1.654, 0.918, 8.61], [1.654, 0.434, 11.722], [0.0, 6.424, 15.582], [1.654, 2.739, 16.454], [0.0, 0.0, 16.018], [1.654, 4.737, 14.745], [1.654, 7.212, 17.31], [1.654, 7.696, 14.198], [0.0, 4.427, 17.291], [0.0, 1.951, 14.726], [0.0, 1.467, 17.838]], "layer": [0, 0, 0, 0, 0, 0, 0, 0, 0, 1, 1, 1, 1, 1, 1, 1, 1, 1]}, "structure": {"lattice_angstrom": [[3.2788, 0.0, 0.0], [-1.6394, 9.0736, 0.0], [0.0, 0.0, 25.92]], "symbols": ["Nb", "Nb", "Pt", "S", "S", "S", "S", "S", "S", "Nb", "Nb", "Pt", "S", "S", "S", "S", "S", "S"], "positions_angstrom": [[1.639, 5.331, 9.57], [0.0, 1.696, 10.449], [0.0, 8.048, 10.021], [0.0, 3.66, 8.724], [0.0, 6.096, 11.298], [0.0, 6.598, 8.196], [1.639, 3.367, 11.298], [1.639, 0.918, 8.727], [1.639, 0.441, 11.829], [0.0, 6.355, 15.469], [1.639, 2.72, 16.348], [0.0, 0.003, 15.897], [1.639, 4.684, 14.62], [1.639, 7.133, 17.191], [1.639, 7.61, 14.089], [0.0, 4.391, 17.194], [0.0, 1.955, 14.62], [0.0, 1.453, 17.722]], "layer": [0, 0, 0, 0, 0, 0, 0, 0, 0, 1, 1, 1, 1, 1, 1, 1, 1, 1]}, "run_times": ["r²SCAN+rVV10 relaxation of the lattice in the DFT code, 2 runs (18 atoms): 409 to 529 s each on 16 vCPUs (AMD EPYC, Intel Xeon).", "r²SCAN+rVV10 relaxation, 3 runs (9 to 18 atoms): 19 to 76 s each on 16 vCPUs (AMD EPYC).", "r²SCAN+rVV10 single points, 12 runs (18 atoms): 28 to 585 s each on 16 vCPUs (AMD EPYC).", "r²SCAN+rVV10 band edges, 2 runs (9 to 18 atoms): 21 to 31 s each on 16 vCPUs (AMD EPYC)."]}